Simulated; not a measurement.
{"formula": "MgRh3Ga2", "space_group": "P6/mmm", "property": "optical response and colour of a metal", "method": {"name": "r²SCAN", "program": "dft", "known_error": "In our tests on 21 metals, its reflectance near 633 nm missed the measured one by 4 percentage points in the median, but by 19 to 28 in copper, TiN and AuAl₂, and in an earlier test by 38 in VN."}, "notes": ["The spectrum is that of independent particles, without local fields or spin–orbit coupling. The free electrons' damping isn't calculated, but taken as 0.1 eV. The transitions between bands are smeared by 0.1 eV, and their lifetimes, which would smooth peaks and dips, are left out.", "A reflectance is a flat surface's at normal incidence, and the colour is that of its mirror reflection in daylight. They and ε are means over polarisations. The film is free-standing and has that mean ε, and the sunlight is AM1.5G. The sphere is far smaller than the wavelength, and a value for a range is a mean over photon energy.", "The lowest plasmon is taken as the first energy at which ε₁ rises through zero with an ε₂ under 2, or under 5 if that zero is sharp. The strongest peak of energy loss can lie far higher. Over 8 eV ε₁ often grazes zero, so the plasmon can be many eV wide, and another zero could have counted. Its energy hasn't been tested against measurement."], "structure": {"cell": {"a": 5.497, "c": 3.777}, "sites": [["Mg", "1a", 0, 0, 0], ["Rh", "3g", 0.5, 0, 0.5], ["Ga", "2c", "1/3", "2/3", 0]], "relaxed_in": "r²SCAN", "starting_structure": "a guess, made by putting other elements into a known structure and scaling its cell"}, "values": {"unscreened_plasma_energy_of_free_electrons_eV": 5.16, "least_unscreened_plasma_energy_over_polarisations_eV": 3.32, "polarisation_of_plasmon_and_onset": "along c", "lowest_plasmon_eV": 14.66, "interband_onset_eV": null, "reflectance_percent": {"450 nm": 58, "550 nm": 64, "633 nm": 64, "650 nm": 64}, "permittivity_at_633_nm": {"ε1": -9.8, "ε2": 15}, "interband_ε2": {"0.5 eV": 51, "0.75 eV": 61, "1 eV": 40, "1.25 eV": 38, "1.5 eV": 23, "2 eV": 14, "3 eV": 6.4, "5 eV": 5.5}, "plasmonic_quality_−ε1/ε2_at_633_nm": 0.67, "colour_CIELAB": {"L*": 84, "a*": -2, "b*": 5, "C*": 6}, "sunlight_absorbed_by_an_opaque_piece_percent": 34, "daylight_through_a_10_nm_film_percent": 30, "width_of_hyperbolic_range_eV": 0.0, "absorption_of_a_small_sphere_in_water_um2_per_um3": {"400 to 700 nm": 22, "700 to 1350 nm": 4.7}, "mean_interband_ε2_from_800_to_2500_nm": 43}, "ground_state": {"method": "r²SCAN", "program": "dft", "energy_above_hull_meV_per_atom": 387, "magnetic_order": "none"}, "notes_on_the_results": {"notes": ["The free electrons' plasma energy is 5.16 eV (3.3 across c and 7.6 along c). The plasmon is given for light polarised along c, where the crystal conducts best. That polarisation's ε₁ first rises through zero at 5.67 eV, but with an ε₂ of 4.7 that is too damped to count as a plasmon. With such a loss a zero counts only if its width is under a fifth of its energy, and this one's width is more than that energy. The lowest zero that is sharp, or has little loss, is the plasmon at 14.66 eV.", "Up to 8 eV, the mean ε₂ of the transitions between bands has a local peak of 6.4 at 6.8 eV. For light polarised along c, the ε₂ of the transitions between bands is already over 1 at 0.3 eV, the lowest energy that is looked at, so no onset is given. A clear window, in which it stays under 1 just above the plasmon, is looked for only where the plasmon lies under 5 eV.", "At 633 nm, by axis, ε is −2.4 + 16i across c and −25 + 12i along c. Depending on the polarisation, it reflects 53% across c and 85% along c, a contrast of 32 points.", "Between 0.5 and 5 eV, a small sphere of it in water absorbs with its most prominent peak at 3.40 eV, where its cross-section for each volume is 49 μm² per μm³ and ε is −4.0 + 6.0i for the polarisation that absorbs most. By 5 eV that cross-section has risen further, to 68. The sphere's plasmon needs ε₁ near −3.5 and a small ε₂.", "From 3.30 eV to 4.56 eV, ε₁ is negative for one polarisation and positive for another, and that is the widest of several such stretches. But to count as hyperbolic it has to be larger in size than ε₂ in both, and no such range is 0.05 eV wide. Within that stretch it comes nearest at 4.16 eV, where ε is 2.9 + 6.8i across c and −3.5 + 5.1i along c.", "The remaining notes are on the crystal's structure and ground state.", "The crystal lies 387 meV per atom above another structure of this formula, one built by analogy with a form of TmRh₃Ga₂, in space group P-3m1."]}, "run_times": {"this_property": ["r²SCAN single point with independent-particle optics (6 atoms, 768 k-points, 91 bands, k·p interpolation between the k-points): 3.6 min on 4 vCPUs (Intel Xeon)."]}}